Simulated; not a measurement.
{"formula": "LiAsSe2", "space_group": "Cc", "property": "point defect", "of": {"defect": "interstitial Se"}, "method": {"name": "r²SCAN supercell at one k-point, searched from several starting structures in PBEsol, corrected for its size, and set against HSE06's band edges", "program": "VASP 6.6.1, with our DFT code for the band edges and the permittivity, and pydefect 0.10.1 for the correction"}, "notes": ["Charges from +4 to −2 were calculated, in a supercell of 48 atoms whose images lie 10.7 Å apart. There, at one mean-value k-point, away from Γ, VASP relaxed 23 defect structures with PBEsol, and then, with r²SCAN, the best at each charge that the defect held. A relaxation stops, often at its first step in the second functional, once it is predicted to gain under 4 meV more in the first or 8 meV in the second, and that gain is counted. One that runs out of steps may have up to 50 meV left. The size correction (after Kumagai and Oba) uses a static permittivity of 10.9 to 18.7 by axis.", "Each charge's spin was chosen at a k-point that splits degenerate levels, and in PBEsol unless another came close there, so a higher one may be the true one. Only its likeliest places were calculated, so a lower one may have been missed. Only the nearest neighbours are listed, so longer bonds may be left out."], "caution": "Some of these results are doubtful; see the notes after them.", "values": {"stable_charges": null, "transition_levels": null, "formation_energy_with_fermi_level_at_valence_band_top_eV": null, "formation_energy_with_fermi_level_in_mid_gap_eV": null}, "structure": {"cell": {"a": 12.48, "b": 5.612, "c": 5.637, "beta": 112.72}, "sites": [["Li", "4a", 0, 0.2323, 0], ["As", "4a", 0.2155, 0.283, 0.6711], ["Se", "4a", 0.0136, 0.2634, 0.5193], ["Se", "4a", 0.2574, 0.2869, 0.2768]], "relaxed_in": "r²SCAN", "starting_structure": "a measured one from the Crystallography Open Database"}, "ground_state": {"method": "r²SCAN", "program": "our DFT code", "energy_above_hull_meV_per_atom": 0, "magnetic_order": "none"}, "notes_on_the_results": {"notes": ["The band edges are HSE06's, by our DFT code, 1.3 eV apart. Aligned by the mean electrostatic potential, HSE06's valence-band top lies 0.21 eV below r²SCAN's, and its conduction-band bottom 0.15 eV above r²SCAN's, whose gap is 0.92 eV with the supercell's settings. Unless it is said below, a deep level stays put while those edges move, so its depth changes by that edge's shift.", "The defect's levels aren't settled, since at a charge of +4 the whole cell rearranged. Started from the same rearrangement, the perfect supercell gains nothing that matters in PBEsol, so the rearrangement is the defect's own, and reaches too far for this cell.", "The study goes on without counting those runs of the defect, so none of the numbers below is settled. As the Fermi level rises through the gap, the defect's charge goes from +2 to 0. (+2/0) lies 0.59 eV above the valence-band top and 0.70 eV below the conduction-band bottom. It takes more than one electron at once (negative U), and there the charge +1 lies 0.17 eV higher.", "At a charge of 0, it has 1 Se at 2.31 Å, 1 As at 2.61 Å and 1 Li at 2.62 Å, and one Se atom has moved 1.1 Å away from it. At a charge of +2, it has 1 Se at 2.37 Å and 2 Li at 2.46 to 2.56 Å, and one Se atom has moved 1.4 Å away from it.", "Formation energy, not settled: 1.39 eV with the Fermi level in mid-gap (0.21 eV at the valence-band top and 1.39 eV at the conduction-band bottom), under the conditions of growth that favour the defect most, with a chemical potential, counted from the element at 0 K, of 0.00 eV for Se, in equilibrium with elemental Se. Under the conditions that favour it least, it costs 0.27 eV more.", "At a charge of +1 the defect can capture a hole from the valence-band top, which frees 0.76 eV. Its luminescence isn't settled, since its levels aren't, so these numbers are only for information. The atoms then move, by 7.4 amu^½ Å in mass-weighted distance, and give 0.57 eV to phonons, so the emission peaks at 0.19 eV. Of that relaxation, 0.08 eV is the correction for the cell's size, mostly for the ions' polarisation beyond it. The motion and its forces are only those within the cell. By the forces that set off that motion, the phonons' mean energy is 10 meV, and so the Huang–Rhys factor is 57. That makes the band 0.18 eV wide at half its height in the cold, and 0.41 eV at 300 K. The two states' parabolas cross 0.02 eV up, which is the classical barrier to capture without light. Any error in HSE06's gap passes into these energies. This capture is at the level (+2/+1), 0.76 eV above the valence-band top and 0.52 eV below the conduction-band bottom. That isn't among the levels above, since the state at a charge of +1 misses being stable by 0.17 eV where it comes nearest. In that state, with one unpaired electron and 58% of the atoms' spin on four Se, it has 2 Li at 2.49 to 2.54 Å, 2 Se at 2.58 to 2.66 Å and 1 As at 2.86 Å, and one Se atom has moved 0.9 Å away from it.", "At a charge of +4 at least one starting structure didn't settle, or rearranged the whole cell, and is left out.", "These further numbers aren't settled. Another state at a charge of +4 isn't counted, since the whole cell rearranged. If it is counted, then by r²SCAN's own states, at +4, +3, +2, +1, 0 and −2, the uncounted state at a charge of +4 misses being stable by 0.08 eV.", "The remaining notes are on the crystal's structure and ground state.", "Learned potentials relaxed some other structures of this formula and put them higher, and DFT didn't calculate them, so one may still be lower.", "At its size, the gap in r²SCAN is typically 20 to 40% too narrow, by our tests, and can be under half the real one."], "on_the_method": {"known_error": "This sort of defect wasn't checked systematically, but donors' levels deeper than 0.1 eV were 0.4 eV from measured ones on average, and anion vacancies' 0.6 eV; formation energies were 0.5 eV off for Schottky and Frenkel pairs, nearly all in halides, and a like calculation of neutral oxygen vacancies was 0.8 eV off."}}, "run_times": {"this_property": ["Our DFT code, r²SCAN single point (8 atoms, 48 k-points): 11 s on 4 vCPUs (AMD EPYC).", "Our DFT code, HSE06 single point with band energies (8 atoms, 100 k-points, bands at 3 k-points): 2.2 min on 16 vCPUs (AMD EPYC).", "Our DFT code, r²SCAN single point with band energies (8 atoms, 5×5×5 k-mesh, bands at 4 k-points): 14 s on 4 vCPUs (AMD EPYC).", "Our DFT code, r²SCAN DFPT Γ-point phonons, permittivity and Born charges with their ground state (8 atoms, 128 k-points, 432-point k-mesh for the density and further k-points of its own for the field's response): 2.6 min on 16 vCPUs (AMD EPYC).", "pydefect, finite-size charge corrections, 26 runs: 2 to 4 s each on 4 vCPUs (AMD EPYC), summing to 86 s.", "Its runs, timed or not, include those on the perfect crystal, and any on an element, but not those behind its hull of competing phases."]}}